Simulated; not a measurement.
{"formula": "Ag3AuSe2", "space_group": "I4_132", "property": "point defect", "of": {"defect": "Br on Se's site"}, "method": {"name": "HSE06 supercell at one k-point, with the atoms held where r²SCAN left them after a search in PBEsol, and corrected for its size", "program": "VASP 6.6.1, with our DFT code for the band gap and the permittivities, and pydefect 0.10.1 for the correction"}, "notes": ["Charges from +1 to −1 were calculated, in a supercell of 48 atoms whose images lie 10.0 Å apart. There, at one mean-value k-point, away from Γ, VASP relaxed eleven defect structures with PBEsol, and then, with r²SCAN, the best at each charge that the defect held. A relaxation stops, often at its first step in the second functional, once it is predicted to gain under 4 meV more in the first or 8 meV in the second, and that gain is counted. One that runs out of steps may have up to 50 meV left. The size correction (after Kumagai and Oba) uses a static permittivity of 21, from our DFT code's perturbation theory with r²SCAN. That functional gives this crystal a direct gap of only 0.43 eV, so the permittivity is a rough one, from a coarse k-mesh that avoids the points of high symmetry.", "Only the nearest neighbours are listed, so longer bonds may be left out.", "A shallow level's depth isn't the hybrid's own, since the model takes its mass and permittivity from the study in r²SCAN.", "The remaining notes are on the crystal's structure and ground state.", "r²SCAN puts Cu's and Ag's filled d levels too high, so such a compound's gap is typically 0.6 to 1.1 eV too narrow, and can close."], "caution": "Some of these results are doubtful; see the notes after them.", "values": {"host_band_gap_eV": 0.89, "stable_charges": [1, 0], "transition_levels": [{"charges": "+1/0", "above_valence_band_eV": 0.89, "below_conduction_band_eV": 0.0, "kind": "shallow donor"}]}, "structure": {"cell": {"a": 10.036}, "sites": [["Ag", "24f", 0.3708, 0, 0.25], ["Au", "8a", 0.125, 0.125, 0.125], ["Se", "16e", 0.2675, 0.2675, 0.2675]], "relaxed_in": "r²SCAN", "starting_structure": "a measured one from the Crystallography Open Database"}, "ground_state": {"method": "r²SCAN", "program": "our DFT code", "energy_above_hull_meV_per_atom": 0, "magnetic_order": "none"}, "notes_on_the_results": {"notes": ["VASP then ran HSE06 on two of the defect's structures and on the perfect cell, with the atoms held. Those are the states that were stable in r²SCAN or might become so, and the hybrid hasn't tested any other charge. The valence-band top is the perfect cell's highest level, moved by r²SCAN's step from its k-point to the true top, and the gap of 0.9 eV is HSE06's by our DFT code. These values leave out spin–orbit coupling, which widens the ground state's gap by 0.02 eV.", "As the Fermi level rises through the gap, the defect's charge goes from +1 to 0. (+1/0) is shallow: no deeper state of its electron was found, and a hydrogen-like model with a calculated band mass of 0.2 free-electron masses binds it by under 0.01 eV. No negative state was found to be stable in the gap.", "Counting from the valence-band top, the study from r²SCAN's energies, in the same gap, has (+1/0) shallow, under 0.01 eV from the conduction-band bottom by a hydrogen-like model.", "At a charge of +1, it has 1 Au at 2.56 Å and 6 Ag at 2.94 to 3.08 Å, where Se had 1 Au at 2.48 Å and 6 Ag at 2.76 to 2.88 Å.", "In HSE06 some of the charge is in a band at a charge of 0, so that state is left out.", "At a charge of −1 the extra electrons spread widely from each of the search's usual starting structures that settled in PBEsol, whose conduction band lies too low. So four distorted starting structures were relaxed again at a k-point where that band lies 0.91 eV higher. None gave a settled structure with those electrons localised in the gap. A DX centre isn't ruled out.", "These further numbers aren't settled. A state at a charge of 0 isn't counted, since some of the charge is in a band. If it is counted, then by HSE06's own states, at +1 and 0, (+1/0) lies 0.48 eV inside the conduction band. The energy of so spread an electron depends on the cell. At its one k-point, the perfect crystal's lowest empty level lies 0.77 eV above the conduction-band bottom, and the electron gains up to 0.13 eV by exchange with itself.", "The remaining notes are on the crystal's structure and ground state.", "The ground state's band edges weren't searched for again with spin–orbit coupling, so its gap with that may be too wide."], "on_the_method": {"known_error": "Twenty donors' levels were 0.13 eV from measured ones on average, but the eight deeper than 0.1 eV were 0.3 off and the worst 1.2."}}, "run_times": {"this_property": ["Our DFT code, HSE06 single point, 2 runs (24 atoms, 3×3×3 k-mesh): 1.7 min each on 16 vCPUs (AMD EPYC).", "Our DFT code, r²SCAN single point with band energies (24 atoms, 32 k-points, bands at 4 k-points): 22 s on 4 vCPUs (AMD EPYC).", "Our DFT code, r²SCAN DFPT permittivity and Born charges with their ground state (24 atoms, 3×3×3 k-mesh): 12 min on 16 vCPUs (AMD EPYC).", "Our DFT code, r²SCAN DFPT Γ-point phonons with their ground state (24 atoms, 3×3×3 k-mesh): 35 min on 16 vCPUs (AMD EPYC).", "pydefect, finite-size charge corrections, 11 runs: 2 to 4 s each on 4 vCPUs, summing to 26 s.", "Its runs, timed or not, include those on the perfect crystal, and the semilocal search for the defect's structures."]}}